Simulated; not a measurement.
{"formula": "Au5In2", "space_group": "C2/c", "property": "orbital make-up of the electronic states", "method": {"name": "r²SCAN, with Löwdin's projections of the states", "program": "our DFT code", "known_error": "In our tests on 61 crystals, our DFT code and VASP agreed within 0.05 eV on a centre and 1 point on a share nine times in ten, but another choice of orbitals often changes a share by 10 to 60% of itself, and typically moves a centre by 0.1 eV, or by 0.3 for an early metal's d and 0.7 for a metal's p."}, "notes": ["Our DFT code projects the states on free atoms' orbitals, made orthogonal by Löwdin's method, and our own script averages over energy, so counts and shares are approximate.", "A shell's centre is the mean energy of the middle 80% of its filled states, over all its element's atoms, and its marks are the means around their 10% and 90% points. Its count includes its share of the bonds, so a formally empty shell has one too.", "Energies are from the Fermi level, and states are counted down to −12 eV, or −17 for In 5s and In 5p. A shell may have gaps between its marks, so its centre is a mean and needn't be a level. Weight in a distant band can pull a mark far out, and the centre too.", "Densities of states are of both spins, and are converged to about 5%, except beside narrow peaks and in dips. Those at the Fermi level are averaged over about 0.1 eV, so beside a steep edge they take in its tail.", "The rest of the states lies in shells that aren't named, such as most elements' outer s, or in no orbital, as between the atoms. Most metals' empty p shells aren't projected on, so their neighbours' counts and shares take in part of that weight.", "These states are calculated without spin–orbit coupling, which would split Au 5d and In 5p."], "values": {"filled_shells": {"Au 5d": {"electrons_per_atom": 9.7, "centre_eV": -4.68, "lower_mark_eV": -6.3, "upper_mark_eV": -3.0}, "In 5s": {"electrons_per_atom": 1.3, "centre_eV": -6.06, "lower_mark_eV": -9.1, "upper_mark_eV": -0.9}, "In 5p": {"electrons_per_atom": 2.4, "centre_eV": -4.15, "lower_mark_eV": -7.7, "upper_mark_eV": -0.7}}, "states_at_the_fermi_level_per_eV_per_atom": 0.27, "mean_states_per_eV_per_atom_in_ranges_from_the_fermi_level": {"−1.5 to 0 eV": 0.31, "−0.3 to 0 eV": 0.27, "0 to 0.3 eV": 0.27, "0 to 1.5 eV": 0.26}, "shares_at_the_fermi_level_percent": {"In 5p": 35, "Au 5d": 20, "In 5s": 14, "the rest": 30}, "states_at_the_fermi_level_per_eV_per_atom_of_its_element": {"Au 5d": 0.077, "In 5s": 0.14, "In 5p": 0.34}}, "structure": {"cell": {"a": 13.581, "b": 5.049, "c": 7.72, "beta": 96.86}, "sites": [["Au", "4e", 0, 0.1741, 0.25], ["Au", "8f", 0.0748, 0.3389, 0.6067], ["Au", "8f", 0.2229, 0.3705, 0.3285], ["In", "8f", 0.1324, 0.1672, 0.961]], "relaxed_in": "r²SCAN", "starting_structure": "a calculated one from the Alexandria database"}, "ground_state": {"method": "r²SCAN", "program": "our DFT code", "energy_above_hull_meV_per_atom": 11, "magnetic_order": "none"}, "notes_on_the_results": {"notes": ["Within 1.5 eV of the Fermi level the density of states, per eV and atom and averaged over about 0.1 eV, is highest (0.35) at −0.55 eV. Within 1.5 eV of the Fermi level it is lowest (0.23) at +0.90 eV."]}, "run_times": {"this_property": ["Our DFT code, r²SCAN single point with density of states (14 atoms, 320 k-points, 1,764-point k-mesh for the density of states): 76 s on 16 vCPUs (AMD EPYC)."]}}